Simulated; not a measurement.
{"formula": "Pd6Cu2Ag", "space_group": "Fmmm", "property": "optical response and colour of a metal", "method": {"name": "r²SCAN", "program": "dft", "known_error": "In our tests on 21 metals, its reflectance near 633 nm missed the measured one by 4 percentage points in the median, but by 19 to 28 in copper, TiN and AuAl₂, and in an earlier test by 38 in VN."}, "notes": ["The spectrum is that of independent particles, without local fields or spin–orbit coupling. The free electrons' damping isn't calculated, but taken as 0.1 eV. The transitions between bands are smeared by 0.1 eV, and their lifetimes, which would smooth peaks and dips, are left out.", "A reflectance is a flat surface's at normal incidence, and the colour is that of its mirror reflection in daylight. They and ε are means over polarisations. The film is free-standing and has that mean ε, and the sunlight is AM1.5G. The sphere is far smaller than the wavelength, and a value for a range is a mean over photon energy.", "r²SCAN puts the filled d bands of Cu too high, so any transitions from them begin too low, in a true metal by some tenths of an eV.", "The lowest plasmon is taken as the first energy at which ε₁ rises through zero with an ε₂ under 2, or under 5 if that zero is sharp. The strongest peak of energy loss can lie far higher."], "structure": {"cell": {"a": 3.856, "b": 11.634, "c": 11.601}, "sites": [["Pd", "8i", 0, 0, 0.334], ["Pd", "16m", 0, 0.1692, 0.1618], ["Cu", "8h", 0, 0.3296, 0], ["Ag", "4a", 0, 0, 0]], "relaxed_in": "r²SCAN", "starting_structure": "a calculated one from the Alexandria database"}, "values": {"unscreened_plasma_energy_of_free_electrons_eV": 5.92, "least_unscreened_plasma_energy_over_polarisations_eV": 5.49, "polarisation_of_plasmon_and_onset": "along a", "lowest_plasmon_eV": 7.36, "interband_onset_eV": null, "reflectance_percent": {"450 nm": 58, "550 nm": 64, "633 nm": 67, "650 nm": 68}, "permittivity_at_633_nm": {"ε1": -12, "ε2": 17}, "interband_ε2": {"0.5 eV": 53, "0.75 eV": 48, "1 eV": 39, "1.25 eV": 30, "1.5 eV": 23, "2 eV": 16, "3 eV": 9.4, "5 eV": 5.5}, "plasmonic_quality_−ε1/ε2_at_633_nm": 0.69, "colour_CIELAB": {"L*": 84, "a*": 0, "b*": 5, "C*": 5}, "sunlight_absorbed_by_an_opaque_piece_percent": 30, "daylight_through_a_10_nm_film_percent": 27, "width_of_hyperbolic_range_eV": 0.0, "absorption_of_a_small_sphere_in_water_um2_per_um3": {"400 to 700 nm": 20, "700 to 1350 nm": 3.9}, "mean_interband_ε2_from_800_to_2500_nm": 38}, "ground_state": {"method": "r²SCAN", "program": "dft", "energy_above_hull_meV_per_atom": 29, "magnetic_order": "none"}, "notes_on_the_results": {"notes": ["The free electrons' plasma energy is 5.92 eV (6.3 along a, 6.0 along b and 5.5 along c). The plasmon is given for light polarised along a, where the crystal conducts best. With the transitions between bands, the lowest plasmon lies at 7.36 eV, where that polarisation's ε₁ rises through zero and ε₂, with the free electrons' part, is 2.0. By axis, the lowest plasmons are: 7.36 eV along a, 7.36 eV along b and 7.48 eV along c.", "For light polarised along a, the ε₂ of the transitions between bands is already over 1 at 0.3 eV, the lowest energy that is looked at, so no onset is given. A clear window, in which it stays under 1 just above the plasmon, is looked for only where the plasmon lies under 5 eV.", "At 633 nm, depending on the polarisation, it reflects 69% along a, 69% along b and 65% along c, a contrast of 4 points.", "The absorption of a small sphere of it in water has no strong, clear peak between 0.5 and 5 eV, but rises to 94 μm² per μm³ by 5 eV. The sphere's plasmon needs ε₁ near −3.5 and a small ε₂.", "From 7.36 eV to 7.48 eV, ε₁ is negative for one polarisation and positive for another. But to count as hyperbolic it has to be larger in size than ε₂ in both, and no such range is 0.05 eV wide. Within that stretch it comes nearest at 7.42 eV, where ε is 0.07 + 2.0i along a, 0.06 + 2.0i along b and −0.07 + 1.9i along c."]}, "run_times": {"this_property": ["r²SCAN single point with independent-particle optics (9 atoms, 648 k-points, 157 bands, k·p interpolation between the k-points): 3.5 min on 4 vCPUs (AMD EPYC)."]}}